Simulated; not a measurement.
{"series": "The residual resistivity of W (bcc) with Al on sites of W", "what_changes": "their number", "about": "These values are gathered from the members' own records, and the series may have further members that aren't given here. A pair of members is compared in the methods that have both. The methods disagree on it if two put it in opposite orders, each by more than any stated margin, and it's otherwise too close to tell if one is within that margin. Signs are counted likewise. A percentage is null where the mean size is within the margin. Agreement between methods doesn't show that they're right.", "quantities": [{"quantity": "the residual resistivity, in µΩ·cm", "methods_and_checks": ["The Kubo–Greenwood formula on plane-wave DFT in VASP, with our own extrapolation from an added scattering rate η to none, in three random supercells of about 200 sites, with their atoms at rest after relaxations by a learned potential and then PBEsol. The cells' scatter leaves a value unsure by several per cent or more, in all the methods alike, so close members' order is unsure. We didn't calculate whether a crystal would hold so much disorder. We compared about 680 of our results with about 3 defects for each 100 sites, in PBEsol, with the dilute limit by another method and program, which they needn't match exactly. In hosts with ample carriers, about 530 defects with no spin gave a median of 0.99 times that limit, with four fifths between 0.78 and 1.22 times, and all between 0.3 and 2.5. Another 70 weak scatterers, whose limit is under 5 µΩ·cm, gave 0.8 to 2.3 times, and 34 that were run with spin 0.2 to 1.9. In semimetals and other hosts with few carriers, 46 gave 0.1 to 3.3 times. That leaves out the cases that we call unresolved and ten whose guests lay in another place, and no larger amount was compared. The functionals share these errors, so their spread is no bound on them. This method narrowly passed its lab check on crystals. r²SCAN (or PBEsol, for three with moments) was off by a factor of 1.32 on average, where our limit for passing is 1.35, against the measured residual resistivities of 21 crystals with 2 to 26% of vacancies or solutes. It gave 0.6 to 1.3 times the measured value, but 3.5 times for one nitride whose perfect crystal is unstable. It put in the right order all ten pairs that differ only in amount, and whose measured values differ by over 20%. None had interstitials or exchanged atoms, and none was of NiAl, TiN, Ru, Mo, Rh or Ir."], "members": [{"member": "3.0 for each 100 of all its sites", "note": "Spin–orbit coupling, which these values lack, raised the resistivity of a lone defect of their sort by 46% in our other runs.", "r²SCAN": 24.4, "PBEsol": 21.6, "LDA": 20.9}, {"member": "6.0 for each 100 of all its sites", "note": "Spin–orbit coupling, which these values lack, raised the resistivity of a lone defect of their sort by 46% in our other runs.", "r²SCAN": 60.7, "PBEsol": 54.1, "LDA": 51.9}, {"member": "12.0 for each 100 of all its sites", "note": "Spin–orbit coupling, which these values lack, raised the resistivity of a lone defect of their sort by 46% in our other runs.", "r²SCAN": 122.0, "PBEsol": 108.0, "LDA": 100.0}], "agreement": {"margin": 2.0, "all methods": {"on_each_member's_sign": {"agree": 3, "disagree": 0}, "on_each_pair's_order": {"agree": 3, "disagree": 0}}, "PBEsol against r²SCAN": {"on_each_member's_sign": {"agree": 3, "disagree": 0}, "on_each_pair's_order": {"agree": 3, "disagree": 0}, "mean_difference": -7.8, "mean_absolute_difference_as_percent_of_the_mean_size": 11.3, "mean_absolute_difference_in_changes_between_members_as_percent_of_their_mean_size": 11.5}, "LDA against r²SCAN": {"on_each_member's_sign": {"agree": 3, "disagree": 0}, "on_each_pair's_order": {"agree": 3, "disagree": 0}, "mean_difference": -11.4, "mean_absolute_difference_as_percent_of_the_mean_size": 16.6, "mean_absolute_difference_in_changes_between_members_as_percent_of_their_mean_size": 19.0}}}]}